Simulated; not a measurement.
{"material": "amorphous SiO₂/largely crystalline HfO₂ with an oxide layer of 50% Mo and 50% Ta", "family": "dipole layers between amorphous silica and largely crystalline hafnia", "design": {"dopant": "Mo", "codopant": "Ta", "share": 50}, "added_cations_1e14_per_cm2": {"Mo": 3.63, "Ta": 3.63}, "method": "Learned potentials made this structure. NEP89 quenched the two films, and PET-MAD relaxed them, and then, with every mass set to 25 u, melted the middle of the stack at 5000 K, held it at 3200 K for 4.5 ps, cooled it to 1400 K in 9 ps and then to 100 K, and relaxed it. r²SCAN at 500 eV (PAW, Γ point, dipole correction) then relaxed it for up to 12 steps, towards 0.12 eV/Å. Atoms tagged 0 stayed where the potentials put them, and those tagged 2 moved as one body. The undoped stacks' and crystalline oxides' values were calculated beforehand in the DFT code, with the same PAW files. A threshold shift is the vacuum step of a blank, which is the same stack with a layer of HfO₂, less this stack's.", "check_against_measurements": "This method missed its check: for six elements, differences between mean shifts were 0.32 V off, where 0.25 was allowed and predicting no change gives 0.44. That supports a large change's direction, and not its size. The other quantities are unchecked. No measured shift was compared for Mo.", "limits": "There is no silicon channel, gate metal or fixed charge, and the layer was put at the interface by hand. The potentials have no explicit long-range electrostatics. PET-MAD's energies favour large dipoles more than r²SCAN's do, so it probably exaggerates differences between layers. The slab's free faces can set its gap. The melt's height is fixed by an assumed volume for each oxide, which the added thickness mostly repeats.", "note": "This is one small glass. Its step scatters from glass to glass by 0.6 to 1.2 V, depending on the layer, so only the mean of many is a prediction. A state's shares are as the DFT code divides it among the atoms, and another division would give other shares.", "zero_of_the_shifts": "The blank only adds HfO₂ to HfO₂, which should shift nothing, yet its vacuum step lies 0.26 ± 0.05 V from that of the stack with no layer, for an unknown cause. So the zero of these shifts is unsure by about that much, and those from the blank were mostly more negative than the measured ones.", "threshold_shift_of_all_cells_V": {"mean": -0.344, "standard_error": 0.074, "cells": 125, "mean_from_the_stack_with_no_layer": -0.078}, "r2SCAN": {"vacuum_step_hafnia_less_silica_eV": -1.47, "slab_gap_eV": 2.212, "highest_filled_state_shares": {"O": 0.95, "Si": 0.0, "Hf": 0.04, "Mo": 0.0, "Ta": 0.0}, "lowest_empty_state_shares": {"O": 0.35, "Si": 0.0, "Hf": 0.01, "Mo": 0.6, "Ta": 0.03}, "threshold_shift_V": 0.502, "largest_force_left_eV_per_angstrom": 0.084, "dopants": {"Mo": {"effective_coordination_number": 4.17, "oxygen_bond_angstrom": 1.809, "share_of_its_oxygens_on_Si": 0.33, "share_of_its_oxygens_on_Hf": 0.17}, "Ta": {"effective_coordination_number": 5.01, "oxygen_bond_angstrom": 1.949, "share_of_its_oxygens_on_Si": 0.0, "share_of_its_oxygens_on_Hf": 0.71}}, "Si_O_Si_bridges": 45, "oxygens_on_one_Si": 6, "O_O_bonds": 0}, "structure_from_the_learned_potentials": {"cell_angstrom": [10.5, 10.5, 31.0], "elements": "O O O Si O O Si O O Si Si Si O O Si Si O Si O Si O Si Si Si O O Si O Si O O O Si Si O O Si O O Si O O Si O O O O O O O O O O Si O Si Si O O Si O O O O O O O O Si O O O O Hf Hf O O O O O O O O Hf Hf O O Hf O O O Hf O O O O Hf Hf O O O O Hf O Hf O O O Hf O Hf Hf O O O O O Hf Hf Hf O O O Hf Hf O O Hf O Hf O O O Hf O Hf O O O O Hf O Hf O O O O Mo O O Mo Ta O O O O Ta O Mo O Ta O O O O O O O O O O Mo O Ta", "tags": "011011110011110001000010000011011101011110111101000011001110011110001010212112212221211212111111112222111222212212111221122122111222221121122211111111111111111111111111111111", "positions_angstrom": [[9.99, 1.163, 5.676], [6.681, 1.061, 11.138], [3.936, 8.771, 13.292], [6.334, 0.602, 7.466], [10.199, 8.246, 9.682], [7.253, 5.287, 12.68], [7.857, 3.864, 12.222], [10.205, 9.234, 12.294], [8.33, 4.993, 8.169], [7.31, 4.896, 9.433], [0.021, 1.715, 9.586], [3.535, 7.884, 9.447], [8.144, 9.449, 10.738], [0.81, 2.907, 10.388], [10.016, 8.405, 8.057], [2.273, 7.023, 7.286], [2.165, 5.665, 6.388], [7.229, 6.623, 11.769], [5.89, 4.426, 8.753], [10.462, 2.546, 6.466], [2.137, 4.033, 8.458], [7.879, 7.685, 6.243], [2.966, 4.646, 12.516], [8.198, 4.75, 6.552], [9.816, 9.944, 7.556], [5.176, 10.099, 6.914], [4.969, 8.501, 7.136], [7.59, 0.715, 6.448], [6.791, 1.151, 12.749], [6.958, 6.272, 10.2], [8.616, 7.689, 7.681], [3.034, 1.743, 9.568], [0.21, 4.123, 13.465], [9.404, 8.52, 11.081], [2.608, 6.528, 8.812], [7.796, 3.846, 10.581], [9.007, 10.452, 6.231], [4.232, 5.008, 17.868], [3.331, 3.5, 13.63], [7.754, 0.386, 10.173], [3.203, 0.116, 11.573], [3.49, 7.952, 6.692], [4.386, 7.445, 12.44], [8.735, 7.209, 11.765], [9.019, 1.379, 10.027], [5.401, 0.492, 13.247], [8.546, 9.016, 5.48], [9.417, 3.724, 12.619], [6.987, 0.029, 8.831], [0.841, 7.789, 7.336], [8.214, 6.169, 5.709], [1.482, 3.083, 6.105], [3.156, 4.064, 10.992], [3.922, 10.383, 13.006], [6.249, 7.796, 6.398], [5.566, 3.624, 7.354], [2.334, 3.225, 9.852], [6.008, 7.515, 12.349], [0.903, 0.391, 9.953], [2.477, 4.132, 6.873], [10.492, 2.224, 8.048], [6.972, 2.75, 12.992], [3.741, 7.57, 10.977], [2.802, 9.359, 9.312], [3.833, 5.978, 12.899], [5.664, 2.043, 7.666], [4.088, 3.887, 6.726], [4.992, 8.235, 8.725], [2.52, 0.262, 10.102], [6.736, 4.058, 6.305], [1.366, 4.921, 12.659], [9.41, 3.754, 6.122], [3.545, 0.384, 23.507], [9.099, 0.213, 21.428], [2.133, 5.641, 23.992], [1.773, 4.068, 16.062], [2.477, 9.197, 21.918], [8.754, 2.142, 25.471], [8.756, 9.138, 25.472], [7.648, 5.553, 21.931], [1.018, 0.391, 23.706], [6.269, 3.892, 23.707], [0.696, 9.142, 25.518], [5.732, 5.738, 19.151], [10.05, 0.39, 25.099], [2.368, 5.601, 21.833], [2.264, 2.074, 18.466], [2.134, 9.141, 23.992], [7.485, 2.28, 21.89], [8.755, 5.642, 25.474], [5.252, 0.739, 19.645], [1.024, 2.225, 20.249], [3.701, 2.735, 16.29], [9.958, 7.075, 19.506], [4.918, 2.113, 21.687], [3.08, 0.819, 14.063], [3.638, 7.475, 21.298], [3.755, 0.277, 21.374], [8.797, 7.385, 23.514], [3.504, 9.139, 25.465], [8.798, 0.386, 23.515], [0.695, 2.142, 25.519], [1.024, 5.669, 20.125], [0.368, 9.994, 14.783], [8.928, 3.983, 21.462], [6.27, 0.393, 23.706], [3.544, 3.888, 23.508], [1.016, 3.891, 23.704], [4.797, 7.391, 25.093], [10.026, 2.202, 21.643], [7.385, 9.142, 23.999], [2.132, 2.142, 23.991], [7.727, 9.174, 21.906], [5.943, 2.141, 25.52], [2.435, 4.059, 19.853], [4.595, 7.414, 19.165], [0.344, 0.387, 20.142], [4.797, 0.39, 25.092], [10.05, 3.89, 25.098], [8.323, 7.468, 18.176], [5.28, 3.694, 19.809], [1.019, 7.39, 23.705], [6.27, 7.392, 23.708], [3.85, 3.997, 21.396], [4.797, 3.891, 25.092], [5.944, 5.64, 25.52], [10.115, 8.897, 21.355], [5.133, 9.309, 18.89], [2.387, 2.081, 21.71], [7.384, 2.142, 23.998], [3.502, 2.139, 25.462], [3.504, 5.642, 25.463], [0.697, 5.64, 25.518], [10.049, 7.39, 25.098], [2.832, 10.242, 19.559], [8.69, 7.343, 21.407], [3.546, 7.387, 23.507], [2.049, 7.408, 20.001], [9.405, 9.348, 18.516], [8.794, 3.889, 23.515], [7.384, 5.642, 24.0], [5.944, 9.143, 25.52], [0.735, 8.948, 19.631], [7.902, 0.836, 19.851], [9.873, 1.645, 18.036], [1.723, 6.877, 15.576], [7.742, 3.695, 19.71], [0.597, 5.813, 16.19], [4.885, 9.119, 21.036], [8.085, 0.396, 13.337], [2.508, 2.348, 14.939], [2.494, 0.227, 17.622], [10.256, 3.807, 19.638], [9.825, 6.847, 16.864], [6.933, 9.235, 17.968], [4.152, 9.99, 17.246], [2.782, 3.921, 17.734], [8.555, 10.492, 16.002], [8.844, 3.109, 18.209], [0.875, 2.741, 14.066], [6.344, 2.149, 20.338], [4.829, 5.763, 21.167], [10.147, 5.612, 21.576], [7.327, 7.187, 19.906], [7.022, 6.058, 17.685], [9.286, 4.216, 17.015], [1.334, 9.339, 17.679], [8.801, 8.178, 14.56], [7.409, 2.105, 17.649], [1.694, 1.194, 16.125], [1.36, 5.359, 17.997], [9.412, 9.66, 14.011], [10.262, 5.106, 14.684], [8.299, 0.195, 17.74]]}, "structure_after_r2SCAN": {"cell_angstrom": [10.5, 10.5, 31.0], "elements": "O O O Si O O Si O O Si Si Si O O Si Si O Si O Si O Si Si Si O O Si O Si O O O Si Si O O Si O O Si O O Si O O O O O O O O O O Si O Si Si O O Si O O O O O O O O Si O O O O Hf Hf O O O O O O O O Hf Hf O O Hf O O O Hf O O O O Hf Hf O O O O Hf O Hf O O O Hf O Hf Hf O O O O O Hf Hf Hf O O O Hf Hf O O Hf O Hf O O O Hf O Hf O O O O Hf O Hf O O O O Mo O O Mo Ta O O O O Ta O Mo O Ta O O O O O O O O O O Mo O Ta", "tags": "011011110011110001000010000011011101011110111101000011001110011110001010212112212221211212111111112222111222212212111221122122111222221121122211111111111111111111111111111111", "positions_angstrom": [[9.99, 1.163, 5.676], [6.686, 1.005, 11.16], [3.925, 8.734, 13.285], [6.334, 0.602, 7.466], [10.214, 8.242, 9.679], [7.263, 5.252, 12.669], [7.83, 3.821, 12.193], [10.168, 9.208, 12.304], [8.33, 4.993, 8.169], [7.31, 4.896, 9.433], [0.019, 1.708, 9.585], [3.54, 7.876, 9.45], [8.136, 9.407, 10.713], [0.803, 2.905, 10.384], [10.016, 8.405, 8.057], [2.273, 7.023, 7.286], [2.165, 5.665, 6.388], [7.235, 6.594, 11.77], [5.89, 4.426, 8.753], [10.462, 2.546, 6.466], [2.137, 4.033, 8.458], [7.879, 7.685, 6.243], [2.932, 4.625, 12.534], [8.198, 4.75, 6.552], [9.816, 9.944, 7.556], [5.176, 10.099, 6.914], [4.969, 8.501, 7.136], [7.59, 0.715, 6.448], [6.79, 1.109, 12.768], [6.95, 6.264, 10.2], [8.616, 7.689, 7.681], [3.033, 1.745, 9.585], [0.161, 4.048, 13.418], [9.4, 8.492, 11.07], [2.608, 6.528, 8.812], [7.759, 3.814, 10.558], [9.007, 10.452, 6.231], [4.024, 4.913, 17.853], [3.281, 3.472, 13.655], [7.758, 0.358, 10.176], [3.201, 0.108, 11.583], [3.49, 7.952, 6.692], [4.384, 7.407, 12.44], [8.745, 7.165, 11.735], [9.022, 1.354, 10.036], [5.393, 0.457, 13.262], [8.546, 9.016, 5.48], [9.4, 3.652, 12.531], [6.987, 0.029, 8.831], [0.841, 7.789, 7.336], [8.214, 6.169, 5.709], [1.482, 3.083, 6.105], [3.134, 4.058, 11.009], [3.917, 10.346, 13.01], [6.249, 7.796, 6.398], [5.566, 3.624, 7.354], [2.326, 3.224, 9.854], [6.007, 7.472, 12.362], [0.906, 0.389, 9.954], [2.477, 4.132, 6.873], [10.492, 2.224, 8.048], [6.957, 2.714, 12.987], [3.764, 7.528, 10.969], [2.812, 9.354, 9.332], [3.805, 5.952, 12.913], [5.664, 2.043, 7.666], [4.088, 3.887, 6.726], [4.992, 8.235, 8.725], [2.522, 0.26, 10.112], [6.736, 4.058, 6.305], [1.331, 4.896, 12.683], [9.41, 3.754, 6.122], [3.318, 0.268, 23.438], [8.892, 0.081, 21.36], [1.906, 5.524, 23.923], [1.633, 3.989, 16.004], [2.238, 9.09, 21.835], [8.527, 2.026, 25.402], [8.529, 9.022, 25.403], [7.412, 5.426, 21.849], [0.791, 0.275, 23.637], [6.042, 3.776, 23.638], [0.469, 9.026, 25.449], [5.532, 5.654, 19.116], [9.823, 0.274, 25.03], [2.141, 5.473, 21.772], [2.052, 1.939, 18.422], [1.907, 9.024, 23.923], [7.249, 2.19, 21.832], [8.528, 5.526, 25.405], [5.043, 0.63, 19.569], [0.778, 2.123, 20.18], [3.567, 2.632, 16.312], [9.739, 6.948, 19.454], [4.688, 1.978, 21.64], [3.057, 0.75, 14.078], [3.424, 7.367, 21.228], [3.519, 0.16, 21.306], [8.57, 7.269, 23.445], [3.277, 9.022, 25.396], [8.571, 0.27, 23.446], [0.468, 2.026, 25.45], [0.792, 5.552, 20.072], [0.329, 9.723, 14.842], [8.702, 3.877, 21.393], [6.043, 0.277, 23.637], [3.317, 3.772, 23.439], [0.789, 3.774, 23.635], [4.57, 7.274, 25.024], [9.786, 2.089, 21.573], [7.158, 9.026, 23.93], [1.905, 2.026, 23.922], [7.512, 9.064, 21.83], [5.716, 2.025, 25.451], [2.214, 3.935, 19.797], [4.392, 7.318, 19.116], [0.195, 0.252, 20.16], [4.57, 0.274, 25.023], [9.823, 3.774, 25.029], [8.106, 7.354, 18.112], [5.073, 3.594, 19.786], [0.792, 7.274, 23.636], [6.044, 7.276, 23.639], [3.616, 3.883, 21.338], [4.57, 3.774, 25.024], [5.717, 5.524, 25.452], [9.904, 8.763, 21.311], [4.833, 9.23, 18.787], [2.157, 1.982, 21.636], [7.157, 2.026, 23.929], [3.275, 2.023, 25.393], [3.277, 5.526, 25.394], [0.47, 5.524, 25.449], [9.822, 7.274, 25.028], [2.676, 10.073, 19.447], [8.481, 7.226, 21.339], [3.319, 7.27, 23.438], [1.84, 7.278, 19.935], [9.145, 9.243, 18.58], [8.568, 3.773, 23.446], [7.158, 5.525, 23.931], [5.717, 9.027, 25.45], [0.546, 8.836, 19.598], [7.688, 0.752, 19.799], [9.703, 1.52, 18.086], [1.534, 6.787, 15.571], [7.527, 3.559, 19.618], [0.416, 5.704, 16.161], [4.652, 9.017, 20.98], [8.075, 0.361, 13.38], [2.424, 2.282, 14.896], [2.235, 0.131, 17.514], [10.038, 3.73, 19.601], [9.613, 6.729, 16.82], [6.681, 9.154, 17.889], [3.888, 9.881, 17.117], [2.598, 3.805, 17.693], [8.504, 10.289, 15.999], [8.637, 2.962, 18.147], [0.825, 2.65, 13.962], [6.111, 2.035, 20.297], [4.595, 5.659, 21.118], [9.923, 5.504, 21.536], [7.112, 7.082, 19.846], [6.809, 5.95, 17.635], [9.143, 4.086, 16.991], [1.029, 9.285, 17.635], [8.677, 8.055, 14.441], [7.258, 1.96, 17.488], [1.489, 1.166, 16.046], [1.155, 5.238, 17.952], [9.363, 9.546, 14.03], [10.13, 4.987, 14.64], [8.081, 0.053, 17.704]]}, "run_times": ["melt and quench of 2 cells with the learned potential PET-MAD, 64 runs (174 atoms): 3,138 to 5,772 s each on 4 vCPUs (AMD EPYC, Intel Xeon).", "r²SCAN relaxation, 128 runs (174 atoms): 139 to 947 s each on 16 vCPUs (AMD EPYC, Intel Xeon).", "HSE06 single point, 4 runs (174 atoms): 534 to 1,585 s each on 16 vCPUs (AMD EPYC, Intel Xeon)."]}